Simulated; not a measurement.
{"formula": "FeTe2O5Br", "space_group": "P2_1/c", "property": "sound speeds, the Debye temperature, and rough estimates of the thermal conductivity", "method": {"name": "Christoffel's equation for sound, starting from the crystal as relaxed in r²SCAN+D4", "program": "dft", "run_in": "r²SCAN+D4", "by_quantity": ["Debye temperature, longitudinal speed of sound, transverse speed of sound: r²SCAN+D4, from the elastic constants"], "in_general": "The elastic constants, from strained cells in the ground state's own method, give the speeds and the Debye temperature. Cahill's model gives the conductivity of a glass, and Slack's formula a rough one for the crystal, with no scattering calculated and the anharmonicity guessed from Poisson's ratio. In our test on 51 measured crystals, with r²SCAN's elastic constants, Slack's was typically off by a factor of 2.6, either way. The ground state's own program gives the stresses. Our own scripts fit the elastic constants to them, and apply the published formulas."}, "caution": "Some of these results are doubtful; see the notes after them.", "structure": {"cell": {"a": 13.414, "b": 6.597, "c": 14.304, "beta": 108.18}, "sites": [["Fe", "4e", 0.0627, 0.206, 0.1447], ["Fe", "4e", 0.1173, 0.0028, 0.4746], ["Te", "4e", 0.1092, 0.6896, 0.2136], ["Te", "4e", 0.1955, 0.5178, 0.5202], ["Te", "4e", 0.2811, 0.2137, 0.3595], ["Te", "4e", 0.362, 0.0325, 0.6388], ["Br", "4e", 0.3828, 0.6382, 0.7774], ["Br", "4e", 0.4333, 0.7224, 0.0412], ["O", "4e", 0.0121, 0.2426, 0.2538], ["O", "4e", 0.0367, 0.5123, 0.1044], ["O", "4e", 0.0883, 0.7032, 0.4484], ["O", "4e", 0.0971, 0.5763, 0.6355], ["O", "4e", 0.1108, 0.2151, 0.0188], ["O", "4e", 0.1878, 0.0178, 0.3787], ["O", "4e", 0.2102, 0.2276, 0.7254], ["O", "4e", 0.2091, 0.0512, 0.8923], ["O", "4e", 0.2277, 0.5889, 0.0913], ["O", "4e", 0.335, 0.2368, 0.5456]], "relaxed_in": "r²SCAN+D4", "starting_structure": "a measured one from the Crystallography Open Database"}, "values": {"longitudinal_sound_speed_of_a_polycrystal_in_km/s": 3.48, "shear_sound_speed_of_a_polycrystal_in_km/s": 1.89, "Debye_mean_of_the_sound_speeds_in_km/s": 2.02, "highest_sound_speed_in_any_direction_in_km/s": 4.65, "lowest_sound_speed_in_any_direction_in_km/s": 1.2, "acoustic_impedance_of_a_polycrystal_in_MRayl": 18.1, "Debye_temperature_from_the_elastic_constants_in_K": 235, "least_lattice_thermal_conductivity_at_300_K_by_Cahill's_model_in_W/(m_K)": 0.59, "lattice_thermal_conductivity_at_300_K_by_Slack's_formula_in_W/(m_K)": 0.4}, "notes_on_the_results": {"notes": ["Sound, from the elastic constants by the DFT code's r²SCAN+D4: in a polycrystal 3.48 km/s lengthwise and 1.89 in shear, from a bulk modulus of 38.2 GPa, a shear modulus of 18.6 GPa and a density of 5.20 g/cm³. Its acoustic impedance is 18.1 MRayl.", "The three waves' speeds in km/s are 3.43, 1.54 and 1.47 along a; 4.65, 2.45 and 1.44 along b; 3.53, 2.45 and 1.21 along c. Over all directions they range from 1.20 to 4.65.", "Debye temperature: 235 K, from a mean speed of 2.02 km/s, which is over the single crystal's directions and weights the slowest waves most.", "Cahill's model gives 0.59 W/(m K) at 300 K for the conductivity that its lattice would have as a glass, which is roughly the least that it could have.", "Slack's formula gives 0.36 W/(m K) at 300 K, for 72 atoms in the primitive cell and a Grüneisen parameter of 1.72, which is only guessed from Poisson's ratio, 0.29. No scattering of phonons was calculated. That is under the value for a glass, so one of the two estimates has failed here.", "A scan of these strained cells with the program dftd4 found no sharp step in D4."]}, "run_times": {"this_calculation": ["r²SCAN+D4 relaxation in a fixed cell for the elastic constants, 9 runs (144 atoms, 12 k-points, spin-polarised): from 8.8 min (4 steps) to 38 min (8 steps) on 16 vCPUs, summing to 3.6 h.", "dftd4, D4 dispersion coefficients under strain (144 atoms): 10 s on 4 vCPUs (Intel Xeon).", "Together these used 57 vCPU-hours."]}}